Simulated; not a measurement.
{"formula": "HgFe2Cl6", "space_group": "P2_1/c", "property": "electric field gradients and quadrupole couplings", "method": {"name": "r²SCAN+U+rVV10 (U = 2.5 eV on Fe)", "program": "dft", "known_error": "These runs use the DFT code's usual PAW data, as the ground state did."}, "notes": ["The gradients are for atoms at rest. Vzz is the tensor's principal value of largest size. A coupling is the size of eQVzz/h, for the isotope's tabulated quadrupole moment Q (Stone, IAEA, INDC(NDS)-0833, 2021). A site's number counts its element's sites in the structure's order.", "Spin–orbit coupling is left out, which can move the gradients at and beside Hg. In our tests it moved some heavy elements' by next to nothing, and Bi's in Bi₂Se₃ by over half.", "We haven't compared a gradient at Hg with measurement, so the known error doesn't cover it.", "The gradients are those of the magnetic state, whose order, uneven filling of the orbitals or slight distortion can give a site a gradient or an asymmetry that the structure's symmetry forbids. Where it makes a site's atoms differ, the largest is given. An NQR line leaves out the hyperfine field of that order, which would split it.", "The remaining notes are on the crystal's structure and ground state.", "In our tests on five chlorides and bromides, the gap in r²SCAN with a U was up to 1.5 eV too narrow.", "r²SCAN+U+rVV10 can choose the wrong magnetic order, or give one to a crystal that really has none.", "With a U, an order of the d orbitals can distort a crystal far more than it really does."], "caution": "Some of these results are doubtful; see the notes after them.", "structure": {"cell": {"a": 6.063, "b": 9.671, "c": 16.785, "beta": 101.3}, "sites": [["Hg", "4e", 0.1569, 0.0851, 0.4952], ["Fe", "4e", 0.2191, 0.0693, 0.1649], ["Fe", "4e", 0.2931, 0.2069, 0.8362], ["Cl", "4e", 0.0139, 0.6555, 0.4405], ["Cl", "4e", 0.0853, 0.6647, 0.6466], ["Cl", "4e", 0.1657, 0.0509, 0.2965], ["Cl", "4e", 0.3523, 0.1934, 0.7027], ["Cl", "4e", 0.4442, 0.523, 0.3678], ["Cl", "4e", 0.4829, 0.2084, 0.4666]], "relaxed_in": "r²SCAN+U+rVV10 (U = 2.5 eV on Fe)", "starting_structure": "a calculated one from the Alexandria database"}, "values": {"sites": {"Hg": {"Vzz_1e21_V_per_m2": -53.6, "asymmetry": 0.35, "Vzz_axis": "along its bonds to Cl and Hg", "isotope": "201Hg", "quadrupole_coupling_size_MHz": 502, "highest_NQR_line_MHz": 256}, "Fe1": {"Vzz_1e21_V_per_m2": -3.74, "asymmetry": 0.47}, "Fe2": {"Vzz_1e21_V_per_m2": 18.6, "asymmetry": 0.19}, "Cl1": {"Vzz_1e21_V_per_m2": 10.5, "asymmetry": 0.37, "isotope": "35Cl", "quadrupole_coupling_size_MHz": 20.8, "highest_NQR_line_MHz": 10.6}, "Cl2": {"Vzz_1e21_V_per_m2": 10.3, "asymmetry": 0.91, "isotope": "35Cl", "quadrupole_coupling_size_MHz": 20.4, "highest_NQR_line_MHz": 11.5}, "Cl3": {"Vzz_1e21_V_per_m2": 9.3, "asymmetry": 0.65, "isotope": "35Cl", "quadrupole_coupling_size_MHz": 18.4, "highest_NQR_line_MHz": 9.81}, "Cl4": {"Vzz_1e21_V_per_m2": -8.89, "asymmetry": 0.38, "isotope": "35Cl", "quadrupole_coupling_size_MHz": 17.6, "highest_NQR_line_MHz": 8.99}, "Cl5": {"Vzz_1e21_V_per_m2": 10.9, "asymmetry": 0.58, "isotope": "35Cl", "quadrupole_coupling_size_MHz": 21.5, "highest_NQR_line_MHz": 11.3}, "Cl6": {"Vzz_1e21_V_per_m2": -12.8, "asymmetry": 0.96, "isotope": "35Cl", "quadrupole_coupling_size_MHz": 25.3, "highest_NQR_line_MHz": 14.5}}}, "ground_state": {"method": "r²SCAN+U+rVV10", "program": "dft", "energy_above_hull_meV_per_atom": 123, "magnetic_order": "ferrimagnetic"}, "notes_on_the_results": {"notes": ["Where the asymmetry is near 1, Vzz's sign and axis say little.", "The remaining notes are on the crystal's structure and ground state.", "The crystal's relaxation began in space group C2/c with 18 atoms in the primitive cell, and didn't keep that symmetry.", "The electrons with a U may settle in several states, and this is the lowest that a search found in this cell."]}, "run_times": {"this_property": ["r²SCAN+U+rVV10 single point with electric field gradients (36 atoms, 40 k-points, spin-polarised): 3.9 min on 16 vCPUs (Intel Xeon)."]}}